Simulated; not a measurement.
{"material": "amorphous Ta₅₈Si₂₉Zr₁₃ oxide", "family": "optical oxide films and glasses", "design": {"base": "Ta", "second": "Si", "second_percent": 29, "third": "Zr", "third_percent": 13, "fourth": null, "fourth_percent": 0}, "nominal_atomic_percent": {"O": 69.6, "Si": 8.81, "Ta": 17.63, "Zr": 3.95}, "method": "One cell of this glass, which learned potentials quenched from the melt and DFT then relaxed. One cell's values scatter about the glass's. Springs kept the hot anions from pairing. So fast a quench leaves more disorder than a real glass has, and the composition may really crystallise or unmix. VASP then calculated the cells in r²SCAN+rVV10 at one k-point, without spin. A cell counts as relaxed if no force is over 0.15 eV/Å. A learned potential proposes how the ions follow a strain or a field, and directions in which it slides are pinned. That can leave one cell's modulus a fifth too high. The moduli are Voigt's averages, an upper bound. Neighbours are counted within 1.32 times the cation's usual distance to its three nearest anions, and their means are over the cations. The mean bond length averages each kind of bond's median. The formation energy is from the elements' crystals and molecules, whose runs had their own cutoff and k-meshes, with no correction. The electrons' responses are plain r²SCAN's. The spectrum is of independent electrons on a finer mesh, with the empty bands raised by HSE06's shift. Tauc's line is fitted where α is 30,000 to 200,000 per cm, and no gap is given where it ends well below the cells' lowest transitions. The index is at 633 nm, from ε∞ in a finite field, with that spectrum's dispersion.", "check_against_measurements": {"summary": "Against measurements on dense films and bulk glasses of oxides and oxynitrides, this method's mean error, and its root-mean-square error in a change, were: density 1% low and 5% (45 cases); Young's modulus 18% low and 21% (29 cases); index 1% high and 3% (34 cases); dielectric constant κ 3% low and 37% (76 cases); Tauc gap 13% low and 23% (31 cases, and 1 with no value). Over amorphous materials of all sorts, they were 1% high and 2% for 50 bond lengths, and 1% high and 13% for 53 coordination numbers. No formation energy or thermal conductivity was compared.", "properties": {"density": {"bar": "met", "least_change_taken_as_resolved": "12%"}, "Young's modulus": {"bar": "missed, with an error in a change of 21% (23% among films), against a bar of 11% and 64% for predicting no change", "least_change_taken_as_resolved": "26%"}, "refractive index": {"bar": "missed, with an error in a change of 4.1% among films, against a bar of 3.5% and 19% for predicting no change", "least_change_taken_as_resolved": "7%"}, "dielectric constant κ": {"bar": "missed, with an error in a change of 37% (45% among films), against a bar of 15% and 90% for predicting no change", "least_change_taken_as_resolved": "57%"}, "Tauc gap": {"bar": "missed, with an error in a change of 23%, against a bar of 9% and 39% for predicting no change", "least_change_taken_as_resolved": "26%"}, "mean bond length": {"bar": "missed, with an error in a change of 2.7% among films, against a bar of 2% and 22% for predicting no change", "least_change_taken_as_resolved": "4%"}, "mean coordination number": {"bar": "missed, with an error in a change of 13% (15% among films), against a bar of 10% and 69% for predicting no change", "least_change_taken_as_resolved": "17%"}}}, "atoms_in_the_cell": {"O": 71, "Si": 9, "Ta": 18, "Zr": 4}, "density_g_per_cm3": 5.955, "mean_coordination": 5.097, "mean_bond_length_angstrom": 1.894, "formation_energy_ev_per_atom": -3.074, "static_dielectric_constant": 14.437, "refractive_index": 1.957, "tauc_gap_ev": 5.003, "electronic_dielectric_constant": 3.7, "hse06_gap_between_levels_at_gamma_ev": 4.933, "failures": ["It gave no elastic constants. They came out unstable, which this method's noise can cause."], "structure_from_the_learned_potential": {"cubic_cell_side_angstrom": 11.356, "positions_angstrom": {"O": [[0.276, 0.3, 6.644], [3.493, 10.082, 0.158], [3.11, 4.048, 5.571], [0.559, 5.04, 8.786], [1.517, 0.617, 4.343], [8.007, 9.794, 5.849], [10.327, 2.974, 10.618], [2.421, 10.353, 7.059], [7.791, 3.032, 5.738], [9.603, 4.657, 4.533], [8.227, 7.524, 2.19], [10.795, 6.325, 2.652], [7.139, 5.79, 3.73], [10.378, 5.909, 6.905], [6.687, 3.388, 0.351], [0.53, 7.645, 8.232], [8.447, 9.015, 11.231], [6.993, 1.273, 7.726], [4.732, 5.9, 4.114], [0.955, 11.164, 0.148], [5.83, 9.518, 9.846], [6.292, 0.885, 5.263], [10.084, 2.794, 7.334], [7.566, 1.296, 2.748], [10.47, 8.611, 1.416], [4.036, 8.143, 2.958], [5.435, 3.135, 6.561], [1.769, 9.238, 4.255], [4.472, 7.166, 10.463], [8.819, 7.919, 7.494], [2.499, 0.034, 9.429], [3.896, 5.058, 8.792], [10.673, 9.23, 6.04], [4.782, 6.05, 6.595], [7.597, 5.485, 6.367], [4.024, 1.819, 4.093], [10.505, 9.42, 9.548], [9.535, 0.064, 10.923], [9.609, 1.519, 4.509], [2.188, 6.695, 4.049], [10.62, 10.661, 3.799], [0.479, 3.048, 5.228], [1.771, 8.122, 1.846], [11.238, 7.129, 10.721], [8.678, 4.787, 2.001], [1.237, 2.427, 0.367], [5.882, 5.863, 1.511], [1.793, 6.119, 6.681], [4.907, 1.339, 1.481], [2.787, 1.65, 6.591], [8.539, 10.204, 2.236], [6.703, 6.41, 8.685], [6.123, 3.416, 3.437], [2.074, 3.331, 3.036], [5.532, 10.766, 3.396], [1.644, 8.968, 10.192], [1.568, 2.806, 8.316], [5.195, 10.549, 7.451], [4.352, 2.302, 9.233], [9.276, 4.705, 8.903], [1.318, 5.433, 0.932], [6.517, 8.332, 4.21], [0.061, 1.222, 9.219], [3.947, 8.249, 8.051], [5.923, 8.541, 1.328], [9.159, 7.525, 4.847], [10.322, 1.365, 1.684], [8.183, 10.392, 8.953], [6.218, 0.725, 10.363], [4.329, 9.111, 5.634], [3.785, 3.725, 0.501]], "Si": [[8.859, 8.824, 1.456], [0.278, 8.29, 9.659], [6.673, 2.035, 6.343], [2.127, 10.434, 10.682], [0.452, 6.166, 7.605], [3.842, 9.581, 7.094], [2.473, 8.126, 3.325], [9.169, 10.033, 10.191], [9.146, 8.663, 6.061]], "Ta": [[5.634, 1.239, 3.2], [4.876, 8.818, 11.212], [9.098, 6.193, 3.511], [6.493, 11.153, 8.836], [8.551, 6.044, 7.808], [2.107, 3.77, 1.235], [4.851, 6.627, 8.594], [9.978, 3.058, 5.45], [11.031, 1.233, 11.194], [0.515, 10.408, 5.111], [10.928, 3.409, 8.899], [5.762, 7.299, 2.913], [1.559, 0.784, 7.903], [0.327, 7.129, 1.222], [9.269, 0.487, 2.904], [3.208, 5.871, 5.428], [6.9, 4.378, 1.928], [2.28, 2.241, 4.683]], "Zr": [[6.085, 10.042, 5.196], [6.162, 4.703, 5.229], [5.139, 2.322, 11.119], [3.584, 3.288, 7.815]]}}, "structure_relaxed_by_dft": {"cubic_cell_side_angstrom": 11.179, "positions_angstrom": {"O": [[0.321, 0.355, 6.578], [3.371, 10.04, 0.274], [3.203, 4.123, 5.399], [0.551, 5.143, 8.753], [1.541, 0.747, 4.291], [8.182, 9.778, 5.485], [10.209, 3.108, 10.652], [2.366, 10.038, 6.622], [7.715, 2.978, 5.806], [9.504, 4.5, 4.485], [8.02, 7.355, 2.2], [10.728, 6.091, 2.48], [7.115, 5.615, 3.672], [10.142, 5.772, 6.807], [6.662, 3.274, 0.217], [0.488, 7.639, 7.99], [8.332, 8.925, 11.069], [6.678, 1.021, 7.595], [4.759, 5.93, 4.09], [0.855, 10.995, 0.144], [5.429, 9.207, 9.736], [6.278, 0.877, 5.117], [9.875, 2.738, 7.403], [7.503, 1.306, 2.688], [10.258, 8.446, 1.487], [4.089, 7.975, 2.411], [5.345, 3.037, 6.466], [2.017, 9.245, 3.916], [4.281, 7.011, 10.634], [8.689, 7.887, 7.243], [2.446, 11.139, 9.197], [3.726, 4.965, 9.076], [10.761, 9.036, 5.876], [4.613, 5.664, 6.8], [7.366, 5.465, 6.335], [3.988, 1.814, 3.975], [10.321, 9.465, 9.31], [9.273, 0.223, 10.724], [9.453, 1.393, 4.637], [2.212, 6.645, 3.753], [10.63, 10.478, 3.719], [0.51, 3.045, 5.301], [1.747, 8.065, 1.571], [10.799, 7.106, 10.429], [8.614, 4.637, 1.896], [1.36, 2.375, 0.32], [5.845, 5.716, 1.468], [1.672, 5.982, 6.475], [4.849, 1.264, 1.379], [2.799, 1.739, 6.526], [8.35, 10.016, 2.345], [6.568, 6.415, 8.722], [6.02, 3.319, 3.387], [1.976, 3.449, 2.982], [5.428, 10.505, 3.399], [1.565, 8.8, 10.072], [1.504, 2.965, 8.156], [5.075, 9.883, 6.99], [4.256, 2.341, 8.971], [9.066, 4.735, 8.868], [1.36, 5.406, 0.65], [6.316, 8.096, 4.384], [0.083, 1.373, 9.161], [3.624, 7.986, 8.122], [6.137, 8.55, 1.33], [9.179, 7.391, 4.659], [10.249, 1.38, 1.793], [7.889, 10.126, 8.818], [5.974, 0.552, 10.195], [3.731, 7.983, 5.612], [3.886, 3.719, 0.613]], "Si": [[8.657, 8.697, 1.478], [0.187, 8.253, 9.422], [6.569, 1.954, 6.292], [2.054, 10.283, 10.531], [0.393, 6.119, 7.455], [3.594, 9.024, 6.858], [2.552, 8.047, 2.987], [8.975, 9.983, 10.026], [9.219, 8.549, 5.826]], "Ta": [[5.572, 1.182, 3.088], [4.683, 8.659, 0.191], [9.082, 5.963, 3.419], [6.155, 10.73, 8.714], [8.313, 6.063, 7.757], [2.143, 3.791, 1.164], [4.67, 6.505, 8.75], [9.831, 2.962, 5.533], [10.834, 1.311, 11.116], [0.806, 10.279, 5.028], [10.724, 3.527, 8.893], [5.947, 7.174, 2.803], [1.532, 0.98, 7.815], [0.299, 7.024, 1.036], [9.214, 0.429, 2.996], [3.18, 6.112, 5.307], [6.839, 4.188, 1.849], [2.312, 2.412, 4.615]], "Zr": [[6.231, 9.922, 5.136], [5.963, 4.617, 5.181], [5.04, 2.297, 10.825], [3.544, 3.543, 7.594]]}}, "run_times": ["melt and quench on the learned potential PET-MAD-S 1.6 (with VASP's single points, to correct its pressure), 6 runs (102 atoms): 6,006 to 14,005 s each on 4 vCPUs (AMD EPYC).", "r²SCAN+rVV10 relaxation in VASP, 6 runs (102 atoms): 381 to 3,544 s each on 16 vCPUs (AMD EPYC, Intel Xeon).", "r²SCAN response to a field in VASP, 4 runs (102 atoms): 2,069 to 3,937 s each on 16 vCPUs (AMD EPYC).", "r²SCAN+rVV10 force constants in VASP, 4 runs (102 atoms): 415 to 775 s each on 16 vCPUs (AMD EPYC).", "r²SCAN+rVV10 elastic constants in VASP, 5 runs (102 atoms): 509 to 1,485 s each on 16 vCPUs (AMD EPYC, Intel Xeon).", "HSE06 levels in VASP, 4 runs (102 atoms): 176 to 338 s each on 16 vCPUs (AMD EPYC, Intel Xeon).", "r²SCAN optical spectrum in VASP, 4 runs (102 atoms): 667 to 1,078 s each on 16 vCPUs (AMD EPYC).", "r²SCAN+rVV10 elastic constants in VASP, with no result: 889 s on 16 vCPUs (AMD EPYC).", "r²SCAN response to a field in VASP (again, by damped steps, as the Born charges had missed their sum rule) (102 atoms): 2,712 s on 16 vCPUs (AMD EPYC)."]}